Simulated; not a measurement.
{"formula": "LiMgHgBi", "space_group": "F-43m", "property": "refractive index and optical absorption", "method": {"name": "r²SCAN by independent particles, moved to HSE06's gap, without excitons, local fields, phonons or spin–orbit coupling", "program": "dft", "known_error": "In our test on PbTe, whose gap spin–orbit coupling nearly closes, this method falsely made it a solar cell of 28% efficiency."}, "notes": ["Coordinates of k are in the reciprocal axes of the conventional cell.", "The remaining notes are on the crystal's structure and ground state.", "Without spin–orbit coupling, the gap in r²SCAN of a compound of Pb, Bi or Po can be far wider than the real one, as it is in PbTe and Bi₂Te₃.", "With spin–orbit coupling a gap in r²SCAN is usually too narrow, so it needn't be nearer the real one than the gap without."], "caution": "Some of these results are doubtful; see the notes after them.", "structure": {"cell": {"a": 7.153}, "sites": [["Li", "4a", 0, 0, 0], ["Mg", "4b", 0.5, 0.5, 0.5], ["Hg", "4c", 0.25, 0.25, 0.25], ["Bi", "4d", 0.75, 0.75, 0.75]], "relaxed_in": "r²SCAN", "starting_structure": "a calculated one from the Alexandria database"}, "values": {"refractive_index_at_long_wavelengths": 9.74, "electronic_permittivity": 94.9, "refractive_index_at_589_nm": 1.94, "abbe_number": null, "onset_of_direct_absorption_at_1_per_μm_eV": 0.17, "onset_above_band_gap_eV": 0.04, "onset_of_direct_absorption_at_10_per_μm_eV": 0.48, "direct_absorption_at_589_nm_per_μm": 93, "efficiency_of_an_ideal_solar_cell_0.5_μm_thick_by_direct_absorption_percent": 0.4}, "ground_state": {"method": "r²SCAN", "program": "dft", "energy_above_hull_meV_per_atom": 70, "magnetic_order": "none"}, "notes_on_the_results": {"notes": ["The value of refractive_index_at_long_wavelengths lies beyond what a crystal can have, so it's doubtful.", "Spin–orbit coupling takes much of HSE06's gap, so this spectrum, which lacks it, may be far from the real one.", "Every transition is moved down by 0.09 eV, which makes the least direct gap 0.14 eV, as in HSE06. That is also its band gap.", "The transition across r²SCAN's least direct gap, at a point near k = (0.39, 0.39, 0), is allowed: its Kane energy 2|p|²/m is 2.24 eV, as a mean over polarisations.", "Up to 7 eV, the mean ε₂, smoothed by 0.1 eV, has peaks of 121 at 0.8 eV and 8.6 at 3.6 eV.", "Light of 589 nm lies above the direct gap, so the index there is the real part of a complex one, which we haven't tested and which can change fast with the wavelength. The index doesn't rise from 656 nm to 486, where it is 2.16 and 1.58, so it has no Abbe number.", "Sunlight (AM1.5G) offers 69.0 mA/cm² above the band gap of 0.14 eV, of which a film 500 nm thick on a mirror, with no reflection at its front, absorbs 69.0. With only the radiative loss of a perfect absorber with that gap, a film's efficiency would be 0.4%.", "Spin–orbit coupling, which is left out, leaves little or no band gap, and may move the onsets too. A solar cell's efficiency could be far from this one.", "The onsets share the error of HSE06's gap. In our tests on 27 semiconductors to which it gave under 1 eV, HSE06 missed the measured gap by 0.2 eV on average."]}, "run_times": {"this_property": ["HSE06 single point with band energies, 4 runs (4 atoms, 6×6×6 k-mesh): from 14 s (bands at 4 k-points) to 23 s (bands at 11 k-points) on 16 vCPUs, summing to 73 s.", "r²SCAN single point with independent-particle optics (4 atoms, 7×7×7 k-mesh, 42 bands, k·p interpolation between the k-points): 25 s on 4 vCPUs (AMD EPYC).", "r²SCAN single point with independent-particle optics (4 atoms, 7×7×7 k-mesh, 1 k-point for the optics, 6 empty bands): 9 s on 4 vCPUs (AMD EPYC).", "Together these used 22 vCPU-minutes."]}}